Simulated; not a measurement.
{"formula": "Cs2PdAs2", "space_group": "Cmcm", "property": "band gap under pressure", "method": {"name": "r²SCAN+rVV10, from cells of slightly less and more volume with the shape and atoms relaxed, at 0 K", "program": "dft", "known_error": "In our tests of r²SCAN on nine mostly stiff crystals without moments, the gap's dE/d ln V was on average 1.0 eV from the measured one and its dE/dP 7 meV per GPa, though a soft crystal's error per GPa can be many times that."}, "caution": "The crystal's structure or ground state is in some doubt; see the notes after the results.", "structure": {"cell": {"a": 6.997, "b": 14.956, "c": 6.332}, "sites": [["Cs", "4c", 0, 0.2081, 0.25], ["Cs", "4c", 0, 0.5893, 0.25], ["Pd", "4a", 0, 0, 0], ["As", "8g", 0.1714, 0.8979, 0.25]], "relaxed_in": "r²SCAN+rVV10", "starting_structure": "a calculated one from the Materials Project"}, "values": {"gap_slope_with_pressure_meV_per_GPa": -115, "gap_slope_with_log_volume_eV": 2.6, "least_direct_gap_slope_with_log_volume_eV": 3.25, "hydrostatic_bulk_modulus_GPa": 22.6}, "ground_state": {"method": "r²SCAN+rVV10", "program": "dft", "energy_above_hull_meV_per_atom": 0, "band_gap_eV": 0.98, "magnetic_order": "none"}, "notes_on_the_results": {"notes": ["With 2% less and more volume (steps of 0.02 in ln V), and the shape and atoms relaxed, the pressure changes by +0.48 and −0.43 GPa, which is a bulk modulus of 22.6 GPa. Each 1% of volume changes a by 0.40%, b by 0.34% and c by 0.26%.", "The r²SCAN+rVV10 gap changes by −53 meV when squeezed and by +51 meV when stretched, so dE/d ln V is 2.60 eV and dE/dP is −115.0 meV per GPa.", "The least direct gap changes by −66 meV when squeezed and by +65 meV when stretched, so its dE/d ln V is 3.25 eV and its dE/dP is −144.1 meV per GPa.", "The remaining notes are on the crystal's structure and ground state.", "At its size, the gap in r²SCAN+rVV10 is typically 20 to 40% too narrow, by our tests, and can be under half the real one."]}, "run_times": {"this_property": ["r²SCAN+rVV10 relaxation in a fixed cell, 6 runs (10 atoms, 120 k-points): from 10 s (2 steps) to 19 s (4 steps) on 16 vCPUs (AMD EPYC), summing to 80 s.", "r²SCAN+rVV10 single point with band energies, 2 runs (10 atoms, bands at 54 k-points): 9 s (36 k-points) and 10 s (90 k-points) on 16 vCPUs (AMD EPYC).", "r²SCAN+rVV10 single point with band energies (10 atoms, 36 k-points, bands at 32 k-points): 12 s on 4 vCPUs (AMD EPYC).", "Together these used 27 vCPU-minutes."]}}